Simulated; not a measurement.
{"material": "amorphous Al₀.₉Hf₀.₁O₁.₅₅ on monolayer MoS₂", "family": "amorphous insulators on monolayer channels", "design": {"channel": "MoS2", "host": "Al", "guest": "Hf", "share": 0.1, "nitrogen": 0}, "what": "one cell of amorphous Al₀.₉Hf₀.₁O₁.₅₅", "formula": "Al42Hf5O73", "method": "Quenched from the melt with the learned potential PET-MAD, which also gave the vibrations, and relaxed with its cell in r²SCAN (our DFT code). The gap with vibrations is from one snapshot, so its difference from the gap at rest is noisy. A gap is at Γ. It passes over one filled level for every 20 anions, and up to as many empty ones that are spread over fewer than ten atoms. Our DFT code is version 0.2.0, and VASP is version 6.6.1, in our patched build r10. PET-MAD gives forces in two ways, as the gradient of its energy and by a quicker direct prediction, which needn't agree with it. This cell was quenched with the gradient, and the glasses in the method's own check against measurements with the direct forces. The optical permittivity is from r²SCAN in VASP.", "check_against_measurements": {"summary": "This method failed its check, against 20 barriers for holes by photoemission on MoS₂ and WS₂ of one or more layers. A change of insulator was 1.31 eV off (root mean square), where 0.5 was allowed and predicting no change gives 1.28. The values were 1.0 eV off, and the worst, one each of TiO₂ and ZnO, 2.5 eV. Three changes of channel on silica were 0.95 eV off, against 0.57. Six conduction edges by internal photoemission were from 0.4 eV too low to 1.4 eV too high. These figures are from before hydrogen was tethered to the anions in the melt. The channel's gap, which the barrier for electrons subtracts, is unchecked, as are the density, the permittivity and the bonds.", "properties": {}}, "caveats": ["By our own rule, a cell is partly crystallised if its cations' strongest Bragg peak is over half a perfect crystal's. Glassy ones have 0.15 to 0.4 of it, and some lie between.", "The hybrid's gaps of these glasses can miss those of real films by about 2 eV either way. Silica's is 9.9 eV against a measured 8.9 (Afanas'ev and Stesmans, 2000)."], "quench_ps": 14.1, "partly_crystallised": false, "density_g_cm3": 3.953, "optical_permittivity_zz": 2.939, "gap_ev": {"r2scan": 4.507, "hse06": 5.562, "dielectric_dependent_pbe0": 7.213, "dielectric_dependent_pbe0_with_vibrations": 6.941}, "cations": {"Al": {"anions_around": 4.667, "median_bond_angstrom": 1.816}, "Hf": {"anions_around": 6.8, "median_bond_angstrom": 2.123}}, "largest_force_left_ev_angstrom": 0.024, "structure_from_learned_potential": {"lattice_angstrom": [[11.023, 0.0, 0.0], [0.0, 11.023, 0.0], [0.0, 0.0, 11.023]], "sites_fractional": [["Al", 0.1791, 0.1854, 0.4371], ["O", 0.1151, 0.1268, 0.7983], ["Al", 0.6306, 0.4729, 0.7139], ["O", 0.6713, 0.2601, 0.3055], ["O", 0.3966, 0.7219, 0.5684], ["O", 0.0479, 0.0245, 0.0161], ["O", 0.0446, 0.3262, 0.0748], ["Al", 0.6836, 0.7106, 0.292], ["O", 0.5464, 0.7029, 0.3767], ["Al", 0.7987, 0.9013, 0.5139], ["O", 0.4135, 0.7784, 0.8086], ["Hf", 0.3231, 0.0721, 0.2386], ["O", 0.8034, 0.7669, 0.383], ["O", 0.2605, 0.8501, 0.9437], ["Al", 0.1275, 0.5158, 0.7261], ["O", 0.6589, 0.0341, 0.1909], ["O", 0.5101, 0.0398, 0.757], ["O", 0.964, 0.9236, 0.5592], ["O", 0.6813, 0.805, 0.8166], ["O", 0.0912, 0.6742, 0.7942], ["O", 0.921, 0.1655, 0.6429], ["O", 0.7028, 0.179, 0.7616], ["O", 0.9085, 0.9318, 0.1927], ["O", 0.7357, 0.5483, 0.6146], ["O", 0.5602, 0.2006, 0.9393], ["Al", 0.174, 0.0978, 0.9528], ["Al", 0.8867, 0.2657, 0.1029], ["O", 0.0906, 0.3047, 0.5042], ["Al", 0.3977, 0.9433, 0.8426], ["Al", 0.3239, 0.5823, 0.5922], ["Al", 0.2942, 0.4525, 0.8995], ["Hf", 0.6746, 0.9881, 0.8149], ["Al", 0.2977, 0.8505, 0.0945], ["O", 0.3181, 0.0848, 0.887], ["O", 0.3024, 0.9469, 0.7043], ["O", 0.6624, 0.3916, 0.8409], ["Al", 0.4521, 0.0956, 0.5316], ["Al", 0.9475, 0.3091, 0.5782], ["O", 0.9787, 0.4969, 0.396], ["O", 0.5236, 0.659, 0.0098], ["O", 0.2639, 0.7213, 0.1772], ["Al", 0.5472, 0.5499, 0.1128], ["Al", 0.6362, 0.3171, 0.4755], ["O", 0.0501, 0.8392, 0.3495], ["Al", 0.018, 0.0487, 0.6802], ["O", 0.5763, 0.6153, 0.7583], ["O", 0.7877, 0.0262, 0.4165], ["O", 0.1613, 0.8163, 0.5815], ["Al", 0.4562, 0.297, 0.0244], ["O", 0.6791, 0.7887, 0.5728], ["Al", 0.5327, 0.7908, 0.5125], ["O", 0.9248, 0.7908, 0.9884], ["O", 0.4666, 0.9357, 0.5207], ["O", 0.9283, 0.6587, 0.2009], ["Al", 0.2764, 0.708, 0.859], ["Al", 0.0073, 0.385, 0.9278], ["Al", 0.9423, 0.9433, 0.9295], ["Al", 0.0459, 0.0297, 0.1868], ["Al", 0.8851, 0.5609, 0.6503], ["Al", 0.3143, 0.8647, 0.5655], ["O", 0.6965, 0.8038, 0.1581], ["O", 0.6044, 0.45, 0.3856], ["Al", 0.9577, 0.6656, 0.8968], ["Al", 0.4804, 0.5479, 0.3652], ["Al", 0.7211, 0.2614, 0.9117], ["O", 0.4094, 0.3504, 0.8676], ["O", 0.5391, 0.915, 0.9552], ["O", 0.3082, 0.3865, 0.0632], ["O", 0.9765, 0.4383, 0.6839], ["O", 0.7337, 0.2293, 0.0742], ["O", 0.1496, 0.0728, 0.5711], ["O", 0.999, 0.9131, 0.7804], ["O", 0.5538, 0.3705, 0.6217], ["O", 0.3449, 0.1337, 0.4116], ["O", 0.1415, 0.4916, 0.1948], ["O", 0.2112, 0.16, 0.1085], ["O", 0.9533, 0.6837, 0.5769], ["O", 0.8519, 0.4079, 0.1841], ["O", 0.5693, 0.392, 0.1083], ["Al", 0.7063, 0.6958, 0.7025], ["O", 0.4517, 0.1848, 0.1562], ["Hf", 0.9705, 0.6792, 0.3898], ["Al", 0.9749, 0.5094, 0.1528], ["Al", 0.5824, 0.917, 0.1096], ["O", 0.9245, 0.1483, 0.2057], ["O", 0.9736, 0.5348, 0.9862], ["Hf", 0.1569, 0.462, 0.4024], ["Al", 0.8616, 0.7931, 0.1376], ["O", 0.6744, 0.5738, 0.2092], ["O", 0.2692, 0.8959, 0.4057], ["O", 0.4254, 0.9266, 0.166], ["O", 0.1136, 0.0715, 0.3412], ["O", 0.7548, 0.9883, 0.6479], ["O", 0.8514, 0.649, 0.7815], ["O", 0.8041, 0.0142, 0.9348], ["O", 0.2965, 0.5632, 0.7567], ["O", 0.1941, 0.9377, 0.1808], ["Al", 0.1062, 0.943, 0.4623], ["Al", 0.2784, 0.5654, 0.1358], ["O", 0.1444, 0.4097, 0.8482], ["O", 0.5964, 0.1654, 0.5353], ["Al", 0.6944, 0.4113, 0.2419], ["O", 0.2718, 0.5947, 0.9764], ["Al", 0.0319, 0.7976, 0.6661], ["O", 0.4199, 0.5487, 0.2156], ["Al", 0.1868, 0.3198, 0.1524], ["Al", 0.758, 0.1462, 0.6037], ["Al", 0.2549, 0.0974, 0.7186], ["Al", 0.1984, 0.7893, 0.3078], ["O", 0.8832, 0.2914, 0.9273], ["O", 0.7904, 0.301, 0.5319], ["O", 0.3675, 0.1847, 0.645], ["O", 0.1718, 0.5307, 0.5775], ["O", 0.3599, 0.5037, 0.4572], ["Al", 0.809, 0.0437, 0.2621], ["Hf", 0.5161, 0.2348, 0.7579], ["O", 0.1597, 0.6468, 0.374], ["Al", 0.6149, 0.1877, 0.1738], ["Al", 0.5486, 0.7303, 0.8749], ["O", 0.2098, 0.3002, 0.3111]]}, "structure_after_r2scan": {"lattice_angstrom": [[11.004, -0.237, -0.053], [-0.237, 11.314, 0.203], [-0.053, 0.203, 10.783]], "sites_fractional": [["Al", 0.1821, 0.1846, 0.4439], ["O", 0.1139, 0.1295, 0.7982], ["Al", 0.6283, 0.4811, 0.7072], ["O", 0.6594, 0.2629, 0.3117], ["O", 0.3958, 0.7231, 0.5565], ["O", 0.0484, 0.0176, 0.0119], ["O", 0.0426, 0.3322, 0.0938], ["Al", 0.6746, 0.701, 0.2733], ["O", 0.5502, 0.6938, 0.3749], ["Al", 0.7984, 0.9231, 0.5278], ["O", 0.4055, 0.7851, 0.7937], ["Hf", 0.3206, 0.0613, 0.2571], ["O", 0.8175, 0.7344, 0.3309], ["O", 0.261, 0.8434, 0.9374], ["Al", 0.1256, 0.5193, 0.7297], ["O", 0.6569, 0.0331, 0.1837], ["O", 0.51, 0.0492, 0.7449], ["O", 0.9607, 0.9254, 0.5635], ["O", 0.6712, 0.8112, 0.8018], ["O", 0.0904, 0.6739, 0.7999], ["O", 0.92, 0.1693, 0.6463], ["O", 0.704, 0.1838, 0.7771], ["O", 0.9152, 0.9263, 0.1882], ["O", 0.7377, 0.5591, 0.6105], ["O", 0.5515, 0.2069, 0.9402], ["Al", 0.1723, 0.0992, 0.9538], ["Al", 0.8818, 0.2685, 0.1128], ["O", 0.0926, 0.3037, 0.5073], ["Al", 0.3948, 0.9445, 0.836], ["Al", 0.3234, 0.585, 0.5905], ["Al", 0.2959, 0.4506, 0.9033], ["Hf", 0.6699, 0.9916, 0.822], ["Al", 0.2947, 0.8603, 0.0909], ["O", 0.3124, 0.0725, 0.8865], ["O", 0.3194, 0.9693, 0.678], ["O", 0.6669, 0.3985, 0.8359], ["Al", 0.454, 0.079, 0.5677], ["Al", 0.9496, 0.3137, 0.5815], ["O", 0.9896, 0.4879, 0.3735], ["O", 0.5166, 0.6517, 0.9897], ["O", 0.2693, 0.7307, 0.1782], ["Al", 0.5418, 0.546, 0.0982], ["Al", 0.6336, 0.3177, 0.4734], ["O", 0.0521, 0.8322, 0.3607], ["Al", 0.0115, 0.0508, 0.6845], ["O", 0.5717, 0.6207, 0.7383], ["O", 0.7827, 0.008, 0.3985], ["O", 0.1643, 0.8267, 0.5904], ["Al", 0.4521, 0.2943, 0.0261], ["O", 0.6956, 0.794, 0.5565], ["Al", 0.5398, 0.7901, 0.5022], ["O", 0.9175, 0.7826, 0.9975], ["O", 0.4816, 0.9299, 0.5162], ["O", 0.9679, 0.6547, 0.1939], ["Al", 0.2725, 0.7045, 0.8597], ["Al", 0.0085, 0.3891, 0.9401], ["Al", 0.9367, 0.9315, 0.9388], ["Al", 0.0504, 0.0343, 0.1814], ["Al", 0.8838, 0.5639, 0.6607], ["Al", 0.3224, 0.8632, 0.5595], ["O", 0.6847, 0.8075, 0.1502], ["O", 0.6057, 0.4509, 0.3795], ["Al", 0.9563, 0.6633, 0.9101], ["Al", 0.4826, 0.5425, 0.3641], ["Al", 0.7174, 0.2715, 0.9177], ["O", 0.4124, 0.3612, 0.8584], ["O", 0.5312, 0.9221, 0.9488], ["O", 0.3077, 0.3654, 0.0544], ["O", 0.9728, 0.443, 0.6852], ["O", 0.7255, 0.235, 0.0826], ["O", 0.1418, 0.0747, 0.575], ["O", 0.9956, 0.911, 0.7853], ["O", 0.5556, 0.3774, 0.6153], ["O", 0.3457, 0.123, 0.4296], ["O", 0.1591, 0.4871, 0.2004], ["O", 0.1983, 0.1538, 0.1164], ["O", 0.9589, 0.6822, 0.5796], ["O", 0.8469, 0.4062, 0.1884], ["O", 0.5624, 0.3935, 0.1033], ["Al", 0.7119, 0.7023, 0.6957], ["O", 0.4476, 0.1793, 0.1652], ["Hf", 0.9802, 0.6663, 0.3898], ["Al", 0.9842, 0.5007, 0.1722], ["Al", 0.5771, 0.9176, 0.1077], ["O", 0.9231, 0.1404, 0.1985], ["O", 0.9766, 0.5308, 0.9931], ["Hf", 0.1676, 0.4567, 0.4029], ["Al", 0.8712, 0.7793, 0.1624], ["O", 0.673, 0.5714, 0.1899], ["O", 0.2735, 0.9005, 0.4007], ["O", 0.4234, 0.9305, 0.1664], ["O", 0.1189, 0.0688, 0.3422], ["O", 0.7506, 0.0046, 0.6519], ["O", 0.8488, 0.6537, 0.7878], ["O", 0.8022, 0.0029, 0.9413], ["O", 0.2946, 0.5698, 0.7581], ["O", 0.1904, 0.9337, 0.1812], ["Al", 0.1061, 0.9423, 0.4665], ["Al", 0.2783, 0.5832, 0.1434], ["O", 0.1423, 0.4111, 0.8525], ["O", 0.5941, 0.1722, 0.5506], ["Al", 0.6871, 0.4103, 0.2328], ["O", 0.2718, 0.5888, 0.9805], ["Al", 0.0312, 0.7991, 0.6721], ["O", 0.4206, 0.5489, 0.2107], ["Al", 0.1915, 0.3133, 0.1573], ["Al", 0.7538, 0.1631, 0.6212], ["Al", 0.2502, 0.1018, 0.7166], ["Al", 0.1972, 0.792, 0.3072], ["O", 0.8818, 0.2959, 0.9364], ["O", 0.79, 0.3079, 0.5373], ["O", 0.363, 0.1984, 0.6525], ["O", 0.1708, 0.5277, 0.5776], ["O", 0.3619, 0.5024, 0.4614], ["Al", 0.8106, 0.0269, 0.2445], ["Hf", 0.5138, 0.2468, 0.7555], ["O", 0.1684, 0.647, 0.3758], ["Al", 0.6099, 0.1799, 0.1851], ["Al", 0.5393, 0.7265, 0.8529], ["O", 0.2186, 0.2976, 0.3192]]}, "run_times": ["r²SCAN and HSE06 on the channel in our DFT code, 2 runs (3 to 12 atoms): 8 to 30 s each on 16 vCPUs (AMD EPYC, Intel Xeon).", "melt and quench of the film with PET-MAD, 16 runs (142 atoms): 1,057 to 2,315 s each on 4 vCPUs (AMD EPYC, Intel Xeon).", "relaxation of the sheet on the film with PET-MAD and D3, 16 runs (178 atoms): 327 to 498 s each on 4 vCPUs (Intel Xeon).", "r²SCAN+rVV10 relaxation of the stack in our DFT code, 16 runs (178 atoms): 44 to 148 s each on 16 vCPUs (AMD EPYC, Intel Xeon).", "melt, quench and vibrations of the glass with PET-MAD, on its energy's gradient, 6 runs (120 atoms): 5,559 to 5,728 s each on 4 vCPUs (AMD EPYC).", "r²SCAN relaxation of the glass in our DFT code, 6 runs (120 atoms): 136 to 316 s each on 16 vCPUs (AMD EPYC, Intel Xeon).", "levels of the glass in our DFT code, once with HSE06 and twice with dielectric-dependent PBE0, 6 runs (120 atoms): 265 to 451 s each on 16 vCPUs (AMD EPYC, Intel Xeon)."]}